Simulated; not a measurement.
{"material": "amorphous Sc₀.₆Y₀.₄O₁.₅ on monolayer MoS₂", "family": "amorphous insulators on monolayer channels", "design": {"channel": "MoS2", "host": "Sc", "guest": "Y", "share": 0.4, "nitrogen": 0}, "what": "one periodic stack of amorphous Sc₀.₆Y₀.₄O₁.₅ and monolayer MoS₂, with two interfaces", "formula": "Mo12Sc28Y18H8O73S24", "method": "A stack is periodic, with one perfect trigonal prismatic sheet of 12 formula units between the two faces of a film of the insulator. The film was melted and quenched alone by the learned potential PET-MAD, with every mass set to 25 u, and four hydrogens on each face, which extra anions balance (two H₂O in an oxide). Restraints kept it within 21 Å, the anions apart, and each hydrogen on an anion near its face. That potential, with D3's dispersion, laid the sheet on the film and set the stack's height. Then r²SCAN+rVV10 relaxed its atoms for up to about eight steps at Γ, and r²SCAN at one other k-point lined up the sheet and the film's middle by the potentials at their atoms. The insulator's edges are medians over 6 cells of the glass alone, which PET-MAD quenched and r²SCAN relaxed. They are from PBE0 with 1/ε∞ of exact exchange, in one snapshot of PET-MAD's zero-point and 300 K vibrations. The sheet is cut from the 2H crystal, as r²SCAN+rVV10 relaxes that. Its edges are the free sheet's in HSE06, each moved as spin–orbit coupling moves r²SCAN's. The code is our DFT code, but for the crystal, the spin–orbit shifts and the glass's ε∞, which are VASP's.", "check_against_measurements": {"summary": "This method failed its check, against 20 barriers for holes by photoemission on MoS₂ and WS₂ of one or more layers. A change of insulator was 1.31 eV off (root mean square), where 0.5 was allowed and predicting no change gives 1.28. The values were 1.0 eV off, and the worst, one each of TiO₂ and ZnO, 2.5 eV. Three changes of channel on silica were 0.95 eV off, against 0.57. Six conduction edges by internal photoemission were from 0.4 eV too low to 1.4 eV too high. These figures are from before hydrogen was tethered to the anions in the melt. The channel's gap, which the barrier for electrons subtracts, is unchecked, as are the density, the permittivity and the bonds.", "properties": {}}, "caveats": ["The barriers rest on the dipoles of the film's faces, which the potential and the assumed amount of hydrogen set, and the standard errors leave that out. The potential feels no long-range field, and nothing keeps a film unpolarised. So a stack's barriers are for the film's middle, between faces whose own can differ by 2 eV. An insulator that is grown on a sheet may meet it quite differently, and its screening of the sheet's gap isn't included.", "A stack has a gap if r²SCAN gives it over 0.3 eV at its one k-point. The others are averaged in, and the mean is unsound if they are the majority.", "By our own rule, a cell is partly crystallised if its cations' strongest Bragg peak is over half a perfect crystal's. Glassy ones have 0.15 to 0.4 of it, and some lie between.", "The hybrid's gaps of these glasses can miss those of real films by about 2 eV either way. Silica's is 9.9 eV against a measured 8.9 (Afanas'ev and Stesmans, 2000).", "The quick quench leaves defects in some films, such as molecules of water, or silicon with under four anions."], "this_stack": {"electron_barrier_ev": 3.028, "hole_barrier_ev": 0.692, "r2scan_gap_at_one_k_point_ev": 1.155}, "mean_of_all_stacks": {"electron_barrier_ev": 3.191, "hole_barrier_ev": 0.532, "percent_with_a_gap": 100.0}, "partly_crystallised": false, "strongest_bragg_peak_of_the_cations": 0.459, "closest_pair_across_without_hydrogen": {"atoms": "S–O", "angstrom": 2.98}, "hydrogens_on_no_anion": 0, "oxygens_with_two_or_more_hydrogens": 0, "quench_ps": 14.4, "structure_from_learned_potential": {"lattice_angstrom": [[11.0, 0.0, 0.0], [-5.5, 9.526, 0.0], [0.0, 0.0, 24.412]], "sites_fractional": [["Mo", 0.1838, 0.6673, 0.059], ["S", 0.8489, 0.3331, 0.9948], ["S", 0.8504, 0.3318, 0.1211], ["Mo", 0.3499, 0.9995, 0.0598], ["S", 0.0172, 0.6674, 0.9954], ["S", 0.0169, 0.6664, 0.123], ["Mo", 0.1846, 0.1672, 0.0582], ["S", 0.8499, 0.8328, 0.9957], ["S", 0.8493, 0.8334, 0.123], ["Mo", 0.3507, 0.5002, 0.058], ["S", 0.0156, 0.1661, 0.995], ["S", 0.0182, 0.1686, 0.1211], ["Mo", 0.5163, 0.8333, 0.0595], ["S", 0.1839, 0.5014, 0.9946], ["S", 0.1838, 0.4994, 0.1207], ["Mo", 0.5168, 0.3337, 0.0583], ["S", 0.1836, 0.998, 0.9957], ["S", 0.1831, 0.0011, 0.123], ["Mo", 0.6825, 0.6663, 0.0593], ["S", 0.3507, 0.3338, 0.9943], ["S", 0.3523, 0.3351, 0.1214], ["Mo", 0.849, 0.9996, 0.0589], ["S", 0.5176, 0.6681, 0.9953], ["S", 0.5156, 0.666, 0.1229], ["Mo", 0.6819, 0.1653, 0.0588], ["S", 0.3505, 0.834, 0.996], ["S", 0.3499, 0.8332, 0.1237], ["Mo", 0.8498, 0.5002, 0.0588], ["S", 0.5148, 0.1653, 0.9956], ["S", 0.5167, 0.1682, 0.1229], ["Mo", 0.0167, 0.833, 0.0596], ["S", 0.6834, 0.5011, 0.9951], ["S", 0.6826, 0.4997, 0.1225], ["Mo", 0.0171, 0.3337, 0.0577], ["S", 0.6821, 0.9987, 0.9951], ["S", 0.683, 0.0003, 0.123], ["Sc", 0.024, 0.6151, 0.2834], ["Y", 0.2804, 0.4312, 0.6157], ["O", 0.7776, 0.1886, 0.4603], ["O", 0.7005, 0.0147, 0.3737], ["O", 0.6194, 0.4754, 0.7016], ["O", 0.4702, 0.5232, 0.7763], ["Sc", 0.9368, 0.4503, 0.632], ["Sc", 0.341, 0.7196, 0.5097], ["O", 0.5367, 0.2244, 0.4632], ["O", 0.0219, 0.3186, 0.6345], ["Y", 0.4061, 0.9818, 0.2858], ["O", 0.8114, 0.5639, 0.7854], ["O", 0.2406, 0.4243, 0.715], ["Sc", 0.813, 0.9281, 0.7249], ["O", 0.9603, 0.7671, 0.2732], ["O", 0.7336, 0.3405, 0.6517], ["Sc", 0.178, 0.081, 0.6729], ["O", 0.0354, 0.6679, 0.6276], ["O", 0.2726, 0.0733, 0.3038], ["Y", 0.9317, 0.1146, 0.3976], ["O", 0.5377, 0.9758, 0.7598], ["Sc", 0.6054, 0.4236, 0.621], ["O", 0.5478, 0.3891, 0.3056], ["O", 0.5877, 0.6664, 0.3048], ["Y", 0.2942, 0.4495, 0.4109], ["O", 0.2451, 0.7661, 0.2912], ["Sc", 0.9051, 0.7761, 0.6175], ["Sc", 0.2639, 0.7796, 0.6435], ["O", 0.5367, 0.7754, 0.5456], ["O", 0.394, 0.972, 0.3776], ["O", 0.7263, 0.6474, 0.3985], ["O", 0.6197, 0.1494, 0.2599], ["O", 0.2063, 0.2676, 0.5417], ["O", 0.7633, 0.8376, 0.5985], ["Y", 0.014, 0.6416, 0.5212], ["Y", 0.0115, 0.2917, 0.7275], ["O", 0.4898, 0.4848, 0.4687], ["Y", 0.0357, 0.7078, 0.7337], ["Sc", 0.2269, 0.7494, 0.3829], ["O", 0.9626, 0.4809, 0.7158], ["Y", 0.2712, 0.0669, 0.4136], ["Sc", 0.7248, 0.0627, 0.29], ["Sc", 0.695, 0.3441, 0.2886], ["O", 0.7712, 0.5838, 0.5821], ["O", 0.0906, 0.1514, 0.3331], ["O", 0.5183, 0.2165, 0.7375], ["O", 0.0887, 0.5626, 0.3534], ["Sc", 0.7674, 0.6657, 0.3143], ["O", 0.0569, 0.0334, 0.4402], ["O", 0.229, 0.5201, 0.537], ["Y", 0.3707, 0.6472, 0.2888], ["O", 0.8988, 0.1152, 0.2415], ["O", 0.7825, 0.2345, 0.7485], ["O", 0.2826, 0.0815, 0.5068], ["O", 0.3678, 0.6553, 0.6457], ["O", 0.1256, 0.8612, 0.7994], ["O", 0.9528, 0.8018, 0.5107], ["O", 0.9316, 0.4153, 0.5482], ["O", 0.8641, 0.8863, 0.3516], ["O", 0.3407, 0.2726, 0.6558], ["O", 0.2407, 0.1373, 0.7573], ["Y", 0.3398, 0.9834, 0.7639], ["Y", 0.0549, 0.0139, 0.8122], ["O", 0.0533, 0.9889, 0.6041], ["Sc", 0.7383, 0.3868, 0.7348], ["O", 0.2234, 0.9262, 0.6845], ["O", 0.5416, 0.2661, 0.5663], ["O", 0.227, 0.279, 0.2345], ["O", 0.486, 0.4833, 0.5783], ["O", 0.8367, 0.524, 0.3326], ["O", 0.8164, 0.4767, 0.4635], ["O", 0.5378, 0.8789, 0.2871], ["Y", 0.6047, 0.4139, 0.4046], ["O", 0.1339, 0.5005, 0.2474], ["Y", 0.4401, 0.0314, 0.5473], ["O", 0.2592, 0.804, 0.5581], ["O", 0.6827, 0.1094, 0.566], ["Sc", 0.0841, 0.0406, 0.5221], ["Sc", 0.0566, 0.9468, 0.3144], ["Y", 0.6557, 0.6661, 0.5247], ["O", 0.0038, 0.0925, 0.6947], ["Sc", 0.0575, 0.3319, 0.5173], ["Sc", 0.728, 0.301, 0.5147], ["Y", 0.9045, 0.0849, 0.612], ["O", 0.8006, 0.8118, 0.8026], ["O", 0.3588, 0.2878, 0.3931], ["Sc", 0.7031, 0.0887, 0.8055], ["Sc", 0.3341, 0.2815, 0.3071], ["O", 0.8573, 0.4665, 0.2342], ["Y", 0.6211, 0.7908, 0.3794], ["O", 0.2571, 0.7284, 0.7305], ["O", 0.273, 0.4295, 0.3228], ["O", 0.0949, 0.8499, 0.3828], ["Y", 0.613, 0.1123, 0.6792], ["O", 0.0712, 0.3391, 0.4359], ["Sc", 0.4061, 0.3318, 0.7347], ["Sc", 0.588, 0.0953, 0.4139], ["O", 0.8843, 0.0781, 0.7878], ["Sc", 0.3751, 0.6291, 0.7293], ["Sc", 0.6642, 0.6327, 0.7524], ["Sc", 0.9115, 0.8184, 0.4278], ["Sc", 0.7012, 0.9916, 0.5067], ["Sc", 0.5737, 0.818, 0.6292], ["O", 0.673, 0.2689, 0.367], ["O", 0.6428, 0.1388, 0.8702], ["Sc", 0.4082, 0.3102, 0.5198], ["O", 0.1272, 0.1171, 0.8835], ["O", 0.886, 0.7857, 0.701], ["O", 0.744, 0.8564, 0.4614], ["O", 0.6028, 0.751, 0.7095], ["O", 0.3843, 0.6767, 0.3866], ["Sc", 0.0724, 0.2919, 0.2831], ["Y", 0.9058, 0.4044, 0.3943], ["O", 0.1719, 0.6812, 0.4597], ["O", 0.4621, 0.9362, 0.6316], ["O", 0.9308, 0.1088, 0.5244], ["O", 0.5007, 0.9412, 0.4789], ["O", 0.7325, 0.0072, 0.6698], ["O", 0.9055, 0.2514, 0.3308], ["H", 0.8677, 0.4295, 0.1999], ["H", 0.1317, 0.495, 0.2078], ["H", 0.9036, 0.0776, 0.2066], ["H", 0.2095, 0.2137, 0.2054], ["H", 0.8307, 0.5785, 0.8239], ["H", 0.7571, 0.8296, 0.8334], ["H", 0.1807, 0.1707, 0.9143], ["H", 0.6275, 0.1546, 0.9074]]}, "structure_after_r2scan": {"lattice_angstrom": [[11.0, 0.0, 0.0], [-5.5, 9.526, 0.0], [0.0, 0.0, 24.412]], "sites_fractional": [["Mo", 0.2122, 0.6742, 0.0565], ["S", 0.8783, 0.3402, 0.9924], ["S", 0.8792, 0.3393, 0.1197], ["Mo", 0.3786, 0.0069, 0.0574], ["S", 0.0454, 0.6742, 0.9928], ["S", 0.0454, 0.6734, 0.121], ["Mo", 0.2125, 0.1738, 0.0563], ["S", 0.8796, 0.8407, 0.9925], ["S", 0.8786, 0.8408, 0.1208], ["Mo", 0.3797, 0.5071, 0.0559], ["S", 0.0451, 0.1738, 0.9925], ["S", 0.0458, 0.1738, 0.1198], ["Mo", 0.5453, 0.8402, 0.0567], ["S", 0.2124, 0.5076, 0.9922], ["S", 0.2134, 0.507, 0.1194], ["Mo", 0.5461, 0.3411, 0.0563], ["S", 0.2126, 0.0063, 0.9931], ["S", 0.212, 0.0077, 0.1212], ["Mo", 0.7126, 0.6741, 0.0566], ["S", 0.3791, 0.34, 0.992], ["S", 0.3802, 0.3413, 0.12], ["Mo", 0.8785, 0.007, 0.0563], ["S", 0.5464, 0.6746, 0.9924], ["S", 0.5453, 0.6732, 0.1205], ["Mo", 0.7118, 0.173, 0.0565], ["S", 0.3788, 0.8412, 0.9928], ["S", 0.3787, 0.8398, 0.1212], ["Mo", 0.8789, 0.5073, 0.0567], ["S", 0.5445, 0.1732, 0.9934], ["S", 0.5462, 0.1749, 0.1208], ["Mo", 0.0456, 0.8406, 0.057], ["S", 0.713, 0.5078, 0.9924], ["S", 0.7123, 0.5075, 0.1207], ["Mo", 0.0457, 0.3402, 0.0561], ["S", 0.7116, 0.0066, 0.9924], ["S", 0.7114, 0.0064, 0.1206], ["Sc", 0.0164, 0.6137, 0.2836], ["Y", 0.2697, 0.4288, 0.6165], ["O", 0.7689, 0.1848, 0.4612], ["O", 0.6917, 0.0123, 0.3732], ["O", 0.6087, 0.4715, 0.7028], ["O", 0.4597, 0.5176, 0.7778], ["Sc", 0.928, 0.4476, 0.6328], ["Sc", 0.3324, 0.7168, 0.5091], ["O", 0.5269, 0.2189, 0.4642], ["O", 0.0129, 0.3158, 0.6356], ["Y", 0.3984, 0.9815, 0.2883], ["O", 0.8024, 0.5616, 0.7854], ["O", 0.2311, 0.4229, 0.7159], ["Sc", 0.8027, 0.9238, 0.7255], ["O", 0.9512, 0.7644, 0.2737], ["O", 0.7252, 0.3396, 0.6523], ["Sc", 0.1666, 0.0771, 0.6738], ["O", 0.0259, 0.665, 0.628], ["O", 0.264, 0.0723, 0.3051], ["Y", 0.9226, 0.1122, 0.398], ["O", 0.529, 0.9716, 0.761], ["Sc", 0.5968, 0.4222, 0.6217], ["O", 0.5412, 0.3878, 0.3074], ["O", 0.5773, 0.6636, 0.3075], ["Y", 0.2858, 0.4473, 0.4129], ["O", 0.2352, 0.7662, 0.2918], ["Sc", 0.8958, 0.7749, 0.6166], ["Sc", 0.2546, 0.7768, 0.6431], ["O", 0.5261, 0.7724, 0.5462], ["O", 0.3851, 0.9689, 0.379], ["O", 0.7183, 0.6459, 0.4003], ["O", 0.612, 0.1482, 0.2611], ["O", 0.1969, 0.2661, 0.5419], ["O", 0.7528, 0.8355, 0.5988], ["Y", 0.0073, 0.6399, 0.5231], ["Y", 0.0031, 0.291, 0.7283], ["O", 0.4804, 0.4828, 0.4698], ["Y", 0.0261, 0.7053, 0.7327], ["Sc", 0.2162, 0.7478, 0.384], ["O", 0.9535, 0.4776, 0.7166], ["Y", 0.2639, 0.0658, 0.4153], ["Sc", 0.7167, 0.0595, 0.2896], ["Sc", 0.6886, 0.3427, 0.2904], ["O", 0.761, 0.5813, 0.5821], ["O", 0.0808, 0.149, 0.3329], ["O", 0.5082, 0.2116, 0.7368], ["O", 0.0835, 0.5596, 0.3527], ["Sc", 0.7587, 0.6649, 0.3163], ["O", 0.0486, 0.0316, 0.4408], ["O", 0.2192, 0.5182, 0.5376], ["Y", 0.3618, 0.6466, 0.2924], ["O", 0.8933, 0.1208, 0.2396], ["O", 0.7725, 0.2301, 0.7478], ["O", 0.2739, 0.0803, 0.5081], ["O", 0.3569, 0.6529, 0.6466], ["O", 0.1148, 0.8578, 0.7988], ["O", 0.9456, 0.8011, 0.5128], ["O", 0.9217, 0.4122, 0.549], ["O", 0.8558, 0.8831, 0.3526], ["O", 0.3272, 0.2695, 0.6567], ["O", 0.231, 0.1334, 0.7583], ["Y", 0.3301, 0.9774, 0.7629], ["Y", 0.0471, 0.0099, 0.8117], ["O", 0.0431, 0.9888, 0.6051], ["Sc", 0.7282, 0.3833, 0.7355], ["O", 0.2112, 0.9217, 0.6843], ["O", 0.5319, 0.2636, 0.5675], ["O", 0.2228, 0.2801, 0.2342], ["O", 0.4757, 0.4807, 0.5794], ["O", 0.8304, 0.5236, 0.3334], ["O", 0.8055, 0.4724, 0.4643], ["O", 0.5298, 0.8772, 0.2862], ["Y", 0.5977, 0.4116, 0.4063], ["O", 0.1298, 0.5009, 0.2468], ["Y", 0.4311, 0.0289, 0.5474], ["O", 0.2501, 0.8013, 0.558], ["O", 0.674, 0.1075, 0.5677], ["Sc", 0.0752, 0.0402, 0.523], ["Sc", 0.0481, 0.9439, 0.3158], ["Y", 0.6447, 0.6628, 0.5256], ["O", 0.9934, 0.09, 0.6969], ["Sc", 0.0469, 0.329, 0.518], ["Sc", 0.7186, 0.2979, 0.5156], ["Y", 0.8948, 0.0824, 0.6135], ["O", 0.7927, 0.8081, 0.8033], ["O", 0.3499, 0.2856, 0.3944], ["Sc", 0.6943, 0.0874, 0.8053], ["Sc", 0.327, 0.2808, 0.3088], ["O", 0.8519, 0.4597, 0.2337], ["Y", 0.6131, 0.7886, 0.3819], ["O", 0.2485, 0.728, 0.7312], ["O", 0.2644, 0.4274, 0.3246], ["O", 0.086, 0.8475, 0.3839], ["Y", 0.6051, 0.1112, 0.6781], ["O", 0.0619, 0.3362, 0.4365], ["Sc", 0.3963, 0.3283, 0.7351], ["Sc", 0.581, 0.0926, 0.4148], ["O", 0.8724, 0.0727, 0.7902], ["Sc", 0.3656, 0.6278, 0.7299], ["Sc", 0.6528, 0.6283, 0.7539], ["Sc", 0.9041, 0.8167, 0.4297], ["Sc", 0.6933, 0.9889, 0.5082], ["Sc", 0.5629, 0.8145, 0.63], ["O", 0.6667, 0.2679, 0.3685], ["O", 0.6418, 0.1507, 0.8692], ["Sc", 0.3987, 0.3082, 0.5213], ["O", 0.1285, 0.1083, 0.8854], ["O", 0.8777, 0.7856, 0.7005], ["O", 0.7377, 0.8561, 0.4626], ["O", 0.592, 0.7462, 0.7103], ["O", 0.3759, 0.6754, 0.3893], ["Sc", 0.0656, 0.2923, 0.2846], ["Y", 0.8999, 0.4044, 0.3954], ["O", 0.1602, 0.6766, 0.46], ["O", 0.4521, 0.9334, 0.632], ["O", 0.9218, 0.107, 0.5259], ["O", 0.4934, 0.939, 0.4796], ["O", 0.7214, 0.0026, 0.6708], ["O", 0.8968, 0.2505, 0.3308], ["H", 0.8692, 0.4076, 0.2061], ["H", 0.1305, 0.494, 0.2074], ["H", 0.9024, 0.0774, 0.2069], ["H", 0.1984, 0.202, 0.2102], ["H", 0.826, 0.5841, 0.8234], ["H", 0.7505, 0.835, 0.8319], ["H", 0.2154, 0.1784, 0.9011], ["H", 0.6165, 0.1833, 0.9011]]}, "definitions": "The barrier for holes is the channel's valence edge less the insulator's, and that for electrons is the insulator's conduction edge less the channel's. By our own rule, the glass's valence edge passes over one filled level for every 20 anions, which in oxides usually puts it 0.2 to 0.7 eV under the highest, and with nitrogen can put it further. Its conduction edge passes over up to as many empty levels that are spread over fewer than ten atoms.", "run_times": ["r²SCAN and HSE06 on the channel in our DFT code, 2 runs (3 to 12 atoms): 8 to 30 s each on 16 vCPUs (AMD EPYC, Intel Xeon).", "melt, quench and vibrations of the glass with PET-MAD, 6 runs (100 atoms): 2,386 to 2,491 s each on 4 vCPUs (AMD EPYC).", "r²SCAN relaxation of the glass in our DFT code, 6 runs (100 atoms): 140 to 402 s each on 16 vCPUs (AMD EPYC, Intel Xeon).", "levels of the glass in our DFT code, once with HSE06 and twice with dielectric-dependent PBE0, 6 runs (100 atoms): 221 to 456 s each on 16 vCPUs (AMD EPYC, Intel Xeon).", "melt and quench of the film with PET-MAD, 16 runs (127 atoms): 1,159 to 7,554 s each on 4 vCPUs (AMD EPYC, Intel Xeon).", "relaxation of the sheet on the film with PET-MAD and D3, 16 runs (163 atoms): 347 to 991 s each on 4 vCPUs (AMD EPYC, Intel Xeon).", "r²SCAN+rVV10 relaxation of the stack in our DFT code, 16 runs (163 atoms): 68 to 150 s each on 16 vCPUs (AMD EPYC, Intel Xeon)."]}